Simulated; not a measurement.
{"formula": "Mg2CoNi2Zn5", "space_group": "P4/mbm", "property": "Bader charges", "method": {"name": "r²SCAN, with Bader's analysis of the density", "program": "our DFT code", "known_error": "In our tests on over 100 crystals, our DFT code's and VASP's mean charges of an element differed by 0.01 e in the median, and by about 0.3 e at most, in perchlorates, where our DFT code's match a calculation with all the electrons."}, "notes": ["A Bader charge is not an oxidation state: in a salt it's usually smaller, and in an alloy it also counts how the atoms share the space.", "Our own script averages the atoms' charges, and gives any maximum of the density on a bond between two like atoms of a non-metal or metalloid to those atoms.", "Electrons between the atoms, as in an electride, count as an atom's unless the density has a maximum there.", "The remaining notes are on the crystal's structure and ground state.", "r²SCAN puts the magnetic metals Cr, Fe and Co too low in energy beside many of their compounds, so one that has been made can seem unstable, most of all where that element is among its competing phases.", "r²SCAN can give a metal moments that are too large, or that the real one lacks, and can choose the wrong order."], "values": {"mean_charges_e": {"Mg": 1.58, "Co": -0.08, "Ni": -0.95, "Zn": -0.24}, "mean_basin_volumes_Å3": {"Mg": 5.9, "Co": 15.2, "Ni": 16.6, "Zn": 16.0}}, "structure": {"cell": {"a": 8.674, "c": 3.729}, "sites": [["Mg", "4g", 0.1743, 0.6743, 0], ["Co", "2a", 0, 0, 0], ["Ni", "4g", 0.379, 0.879, 0], ["Zn", "2c", 0, 0.5, 0.5], ["Zn", "8j", 0.069, 0.2004, 0.5]], "relaxed_in": "r²SCAN", "starting_structure": "a calculated one from the Alexandria database"}, "ground_state": {"method": "r²SCAN", "program": "our DFT code", "energy_above_hull_meV_per_atom": 85, "magnetic_order": "antiferromagnetic"}, "run_times": {"this_property": ["Our DFT code, r²SCAN single point with Bader charges (40 atoms, 144 k-points, spin-polarised): 6.1 min on 16 vCPUs (Intel Xeon)."]}}